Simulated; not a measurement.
{"formula": "CuAlGeS4", "space_group": "I-4", "property": "refractive index and optical absorption", "method": {"name": "r²SCAN by independent particles, moved to HSE06's gap, without excitons, local fields, phonons or spin–orbit coupling", "program": "dft", "known_error": "In our tests on 54 crystals with direct gaps over 1.2 eV, it missed the refractive index measured below the gap by 3% on average, while Abbe numbers were about a quarter too high, and absorption near the edge was often only half the measured."}, "notes": ["The onsets share the error of HSE06's gap. In our tests on 80 compounds of Cu or Ag, HSE06 missed the measured gap by 0.35 eV on average, and was usually too narrow.", "Coordinates of k are in the reciprocal axes of the conventional cell.", "The remaining notes are on the crystal's structure and ground state.", "r²SCAN puts Cu's and Ag's filled d levels too high, so such a compound's gap is typically 0.6 to 1.1 eV too narrow, and can close."], "structure": {"cell": {"a": 5.255, "c": 10.185}, "sites": [["Cu", "2a", 0, 0, 0], ["Al", "2c", 0, 0.5, 0.25], ["Ge", "2b", 0, 0, 0.5], ["S", "8g", 0.2391, 0.2496, 0.6287]], "relaxed_in": "r²SCAN", "starting_structure": "a guess, made by putting other elements into another crystal's structure, and relaxing or resizing it with learned potentials"}, "values": {"refractive_index_at_long_wavelengths": 2.46, "electronic_permittivity": 6.07, "refractive_index_at_589_nm": 2.63, "refractive_index_at_589_nm_by_polarisation": {"across c": 2.66, "along c": 2.57}, "birefringence_at_long_wavelengths": 0.062, "birefringence_at_589_nm": 0.093, "abbe_number": 9.8, "onset_of_direct_absorption_at_1_per_μm_eV": 3.07, "onset_above_band_gap_eV": 0.13, "onset_of_direct_absorption_at_10_per_μm_eV": 3.22, "direct_absorption_at_589_nm_per_μm": 0, "efficiency_of_an_ideal_solar_cell_0.5_μm_thick_by_direct_absorption_percent": 3.7}, "ground_state": {"method": "r²SCAN", "program": "dft", "energy_above_hull_meV_per_atom": 3, "magnetic_order": "none"}, "notes_on_the_results": {"notes": ["Every transition is moved up by 0.92 eV, which makes the least direct gap 3.03 eV, as in HSE06. The band gap in HSE06 is 2.94 eV, and without phonons nothing is absorbed between the two.", "The transition across r²SCAN's least direct gap, at the zone-boundary point k = (0.5, 0.5, 0), is weak: its Kane energy 2|p|²/m is 0.12 eV, as a mean over polarisations (0.17 across c and 0.00 along c). The first transition at that point whose mean Kane energy is 1 eV or more lies 0.09 eV higher.", "The polarisations' onsets lie close together: their spread, from where one reaches 1 per μm to where all do, is 0.03 eV.", "Up to 10 eV, the mean ε₂, smoothed, has peaks of 7.3 at 3.5 eV, 6.1 at 5.4 eV, 10 at 7.3 eV and 9.3 at 8.2 eV.", "Sunlight (AM1.5G) offers 2.2 mA/cm² above the band gap of 2.94 eV, of which a film 500 nm thick on a mirror, with no reflection at its front, absorbs 1.5 by direct transitions. With only the radiative loss of a perfect absorber with that gap, a film's efficiency would be 3.7%."]}, "run_times": {"this_property": ["HSE06 single point with band energies (7 atoms, 75 k-points, bands at 7 k-points): 21 s on 16 vCPUs (AMD EPYC).", "r²SCAN single point with independent-particle optics, 2 runs (7 atoms, 128 k-points): 13 s (1 k-point for the optics, 12 empty bands) and 80 s (28 empty bands) on 4 vCPUs (AMD EPYC).", "Together these used 12 vCPU-minutes."]}}